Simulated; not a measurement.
{"formula": "LiAgSe", "space_group": "Fddd", "property": "relaxed structure and formation energy", "method": {"name": "r²SCAN", "program": "dft", "known_error": "On compounds other than oxides and halides in our tests, it missed measured formation enthalpies by 0.06 eV per atom and volumes by 1.6% on average. Its competing phases and elements may have used any of our builds. Put on one zero, their energies agreed within 0.13 meV per atom in nine of ten, but about one magnetic run in fifty ended in another state."}, "notes": ["A learned potential took the relaxation's first steps, and DFT finished it. No distortion of lower symmetry was looked for, except any that an order of spins or orbitals brings, so the crystal may be unstable against one.", "The hull is built from a list of measured and predicted phases of these elements, in the same method. Most of those were relaxed by a learned potential and then loosely by DFT, which in a few left the potential's cell as it was.", "In our tests the cohesive energies of 22 transition metals missed by 0.4 eV per atom on average, and a compound carries its elements' errors in proportion.", "The formation energy is relative to bcc Li, fcc Ag and trigonal Se.", "r²SCAN puts Cu's and Ag's filled d levels too high, so such a compound's gap is typically 0.6 to 1.1 eV too narrow, and can close."], "structure": {"origin_choice": 2, "cell": {"a": 8.685, "b": 9.67, "c": 12.256}, "sites": [["Li", "16g", 0.125, 0.125, 0.4853], ["Ag", "16c", 0, 0, 0], ["Se", "16f", 0.125, 0.4195, 0.125]], "relaxed_in": "r²SCAN", "before_relaxation": {"source": "a calculated one from the Alexandria database", "space_group": "Fddd", "origin_choice": 2, "cell": {"a": 8.765, "b": 9.731, "c": 12.325}, "sites": [["Li", "16g", 0.125, 0.125, 0.4834], ["Ag", "16c", 0, 0, 0], ["Se", "16f", 0.125, 0.4204, 0.125]]}}, "values": {"formation_energy_eV_per_atom": -0.756, "energy_above_hull_meV_per_atom": 25, "cohesive_energy_eV_per_atom": 3.08, "band_gap_eV": 1.9, "gap_is_direct": true, "least_direct_gap_eV": 1.9, "density_g_per_cm3": 5.0, "volume_Å3_per_atom": 21.44, "magnetic_order": "none", "dimensions_of_bonding": 3, "is_polar": false, "nearest_neighbours_Å": {"Ag–Se": 2.49, "Li–Se": 2.59}, "neighbours": {"Li": "4 Se (2 at 2.59 and 2 at 2.62 Å) [LiSe₄ tetrahedron, angles 98 to 118°]", "Ag": "2 Se at 2.49 Å (180° apart) [2 more Se at 3.68 Å]", "Se": "2 Ag at 2.49 Å and 4 Li (2 at 2.59 and 2 at 2.62 Å)"}, "shortest_distances_of_other_pairs_Å": {"Ag–Ag": 3.25, "Li–Li": 3.27, "Li–Ag": 3.31}, "lowest_mixture_of_other_formulas": [{"formula": "Ag2Se", "space_group": "P2_12_12_1", "share_of_atoms": 0.5, "formation_energy_eV_per_atom": -0.132, "structure_is_from": "the Materials Project"}, {"formula": "Li2Se", "space_group": "Fm-3m", "share_of_atoms": 0.5, "formation_energy_eV_per_atom": -1.429, "structure_is_from": "the Materials Project"}], "energy_above_that_mixture_meV_per_atom": 25}, "notes_on_the_results": {"notes": ["Through its 4 Se, Li shares edges with 3 Li, and corners with 6 Li (Li–Se–Li 118 to 161°). That count leaves out Ag.", "Another structure of this formula, one from Alexandria in space group F-43m, lies 1 meV per atom above the crystal, which counts as a tie, and its volume is about 7% smaller.", "No moments survive from a start with parallel spins.", "The band gap is direct, at Γ."]}, "run_times": {"relaxation_and_ground_state": ["The learned potential PET-MAD, first guess at the structure, which DFT may not use (12 atoms): 15 s on 4 vCPUs (AMD EPYC).", "r²SCAN single point, 2 runs (12 atoms): 21 s (45 k-points, spin-polarised) and 24 s (189 k-points) on 4 vCPUs (Intel Xeon).", "r²SCAN relaxation (12 atoms, 45 k-points, 5 steps): 20 s on 4 vCPUs (Intel Xeon).", "r²SCAN single point with band energies, 2 runs (12 atoms, 45 k-points): 9 s (bands at 4 k-points) and 22 s (bands at 62 k-points) on 4 vCPUs (Intel Xeon).", "Together these used 7.4 vCPU-minutes."]}}